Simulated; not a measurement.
{"formula": "ScInTe2", "space_group": "R3m", "property": "surface energy and work function", "of": {"face": "(0 0 0 1)", "terminations": ["half a plane of In, with Te at 2.36 Å beneath it as cut", "half a plane of In, with Te at 2.37 Å and Sc at 4.08 Å beneath it as cut"]}, "method": {"name": "r²SCAN+rVV10 on a slab", "program": "dft", "known_error": "In our r²SCAN tests, work functions were 0.2 eV too low on average and up to 0.7 (37 faces of 16 crystals), and five elements' mean surface energies within 21% of measurement; compounds' are untested."}, "notes": ["The surface stress is rough: in our test on one face of a metal, it went from 0.8 to 1.9 N/m with the mesh and the thickness.", "The cut leaves half of one plane on each side, and a face that ends in a whole plane can have very different values.", "The cut breaks 20.0 In–Te (3.37 Å) bonds per nm², for the two new faces together.", "The slab's two sides differ, so its energy and stress are their means, and any pair of numbers is in the order of the terminations.", "The slab is bare and stoichiometric. A learned potential (PET-OMat) chose its cut and starting positions, from which r²SCAN+rVV10 relaxed it, with its middle held. A reconstruction may have been missed, and no other thickness was tried.", "The values leave out spin–orbit coupling."], "caution": "Some of these results are doubtful; see the notes after them.", "values": {"mean_surface_energy_J_per_m2": 0.26, "work_function_eV": null, "mean_tensile_surface_stress_averaged_over_directions_N_per_m": 0.0, "outer_atoms_move_out_from_slab_middle_A": [{"In": -0.42}, {"In": -0.36}]}, "structure": {"cell": {"a": 4.157, "c": 24.347}, "sites": [["Sc", "3a", 0, 0, 0], ["In", "3a", 0, 0, 0.1675], ["Te", "3a", 0, 0, 0.4033], ["Te", "3a", 0, 0, 0.5979]], "relaxed_in": "r²SCAN+rVV10", "starting_structure": "a calculated one from the Alexandria database", "slab": {"atoms": 16, "thickness_A": 16.2, "surface_cell": {"a": 4.16, "b": 7.2, "gamma": 90.0}}}, "ground_state": {"method": "r²SCAN+rVV10", "program": "dft", "energy_above_hull_meV_per_atom": 35, "magnetic_order": "none"}, "notes_on_the_results": {"notes": ["The crystal has next to no gap, but the slab has one of 0.24 eV, and its Fermi level is taken at the middle of that. So its levels are unreliable, and aren't given as values.", "The atoms of so soft a crystal can stay where the learned potential left them, with forces under the limit, so the outer atoms' moves are unsure.", "The remaining notes are on the crystal's structure and ground state.", "Another structure of this formula, one built by analogy with a form of TlScTe₂, in space group R-3m, lies 14 meV per atom below the crystal."]}, "run_times": {"this_property": ["The learned potential PET-OMat, first guess at the structure, which DFT may not use (4 atoms): 8 s on 4 vCPUs (AMD EPYC).", "The learned potential PET-OMat, screening and relaxations of candidate slabs, 3 runs (at most 112 atoms): from 35 s (1 face) to 96 s (12 faces) on 16 vCPUs (Intel Xeon), summing to 3.0 min.", "r²SCAN+rVV10 relaxation in a fixed cell, 4 runs (cell with vacuum): from 29 s (16 atoms, 45 k-points, 4 steps) to 2.2 min (40 atoms, 27 k-points, 5 steps) on 16 vCPUs (Intel Xeon), summing to 6.2 min.", "r²SCAN+rVV10 single point, 6 runs: from 35 s (16 atoms, 91 k-points, cell with vacuum) to 1.8 min (8 atoms, 988 k-points) on 16 vCPUs, summing to 7.2 min.", "r²SCAN+rVV10 single point, 2 runs (4 atoms, 1,729 k-points): 97 to 98 s each on 4 vCPUs (Intel Xeon).", "r²SCAN+rVV10 single point with band energies, 2 runs (16 atoms, cell with vacuum): 45 s (104 k-points, bands at 26 k-points) and 2.1 min (91 k-points, bands at 32 k-points) on 16 vCPUs (Intel Xeon).", "Together these used 5.3 vCPU-hours.", "These runs were for 4 cuts of its faces together."]}}